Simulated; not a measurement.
{"formula": "MgZnO2", "space_group": "R-3m", "property": "lattice thermal conductivity", "of": {"temperature_K": 600}, "method": {"name": "the phonons' Boltzmann equation with three-phonon, four-phonon and isotope scattering, and wave-like tunnelling between branches, on forces from r²SCAN", "program": "The DFT code, phono3py 4.13 and FourPhonon 1.3, with our own scripts for the force constants", "known_error": "In our test of r²SCAN near 300 K on 7 crystals with such strongly damped phonons, it was typically a factor of 1.4 from the measured value, and mostly too low."}, "notes": ["Mg and Zn are ordered here on sites with like surroundings, over which a real sample may mix them at random. The conductivity is the ordered model's. Scattering by disorder is left out, so the disordered alloy's may be several times lower, above all where it mixes unlike masses.", "The conductivity is a mean over directions, for the perfect lattice as it is at 0 K, whether or not that survives to this temperature.", "The force constants were fitted to the forces in 108 randomly displaced supercells, with Born charges found by perturbation theory with r²SCAN.", "The strongest bonds set the cubic forces' share, which says little of a loosely held atom.", "The carriers' medians are weighted by the heat that each mode carries, and that of the free path needn't be the product of the other two. These medians follow whichever modes still carry the heat, so more scattering can raise them.", "Branches are counted from the lowest at each wavevector.", "The phonons' mesh has 3,249 wavevectors, and a listed mode's share of the heat is that of all its equivalent wavevectors together. The modes nearest Γ also stand for the longer waves that the mesh misses, so their shares, and those of the lowest frequencies, depend on the mesh. The four-phonon rates are sampled at random, so the lifetime and share of a mode that is scattered mostly that way can be far off.", "Tunnelling between branches is in the conductivity, and is left out of the shares of the heat and of the medians.", "The grains' walls are taken to scatter every phonon. The values by axis within one grain have the bulk crystal's tunnelling.", "Wavevectors q are in the reciprocal axes of the conventional cell.", "The remaining notes are on the crystal's structure and ground state.", "The gap in r²SCAN is typically 20 to 30% too narrow, by our tests."], "caution": "Some of these results are doubtful; see the notes after them.", "values": {"conductivity_W_per_m_K": 5.4, "conductivity_by_axis_W_per_m_K": {"a": 5.9, "b": 5.9, "c": 4.5}, "isotopically_pure_conductivity_W_per_m_K": 5.5, "conductivity_in_100_nm_grains_W_per_m_K": 4.6, "conductivity_by_axis_within_one_100_nm_grain_W_per_m_K": {"a": 5.2, "b": 5.2, "c": 3.4}, "frequency_below_which_heat_is_carried_in_100_nm_grains_cm-1": {"50%": 168, "90%": 397}, "percent_of_heat_by_the_lowest_three_branches_in_100_nm_grains": 55, "lattice_thermal_diffusivity_mm2_per_s": 1.3, "isochoric_heat_capacity_MJ_per_m3_K": 4.1, "heat_carriers": {"median_free_path_nm": 4.4, "median_speed_km_per_s": 3.9, "median_lifetime_ps": 1.2, "percent_of_heat_capacity_that_carries_half_the_heat": 2.1}, "frequency_below_which_heat_is_carried_cm-1": {"50%": 124, "90%": 386}, "percent_of_heat_by_frequency_cm-1": {"0 to 50": 10, "50 to 100": 31, "100 to 150": 14, "150 to 200": 7, "200 to 250": 6, "250 to 300": 8, "300 to 350": 7, "350 to 400": 8, "400 to 450": 5, "over 450": 3}, "percent_of_heat_by_branch": {"1": 10, "2": 26, "3": 26, "4": 9, "5": 8, "6": 4, "7 to 12": 17}, "modes_that_carry_the_most_heat": [{"branch": 3, "at": "q = (1/19, 0, 0)", "equivalent_wavevectors": 6, "frequency_cm-1": 52, "speed_km_per_s": 7.6, "lifetime_ps": 13, "percent_of_heat": 5.2}, {"branch": 3, "at": "q = (0, 0, 1/3)", "equivalent_wavevectors": 2, "frequency_cm-1": 61, "speed_km_per_s": 7.9, "lifetime_ps": 24, "percent_of_heat": 4.6}, {"branch": 2, "at": "q = (0, 1/19, 1/3)", "equivalent_wavevectors": 6, "frequency_cm-1": 48, "speed_km_per_s": 4.6, "lifetime_ps": 20, "percent_of_heat": 2.9}, {"branch": 2, "at": "q = (1/19, 0, 1/3)", "equivalent_wavevectors": 6, "frequency_cm-1": 47, "speed_km_per_s": 4.4, "lifetime_ps": 18, "percent_of_heat": 2.5}, {"branch": 2, "at": "q = (1/19, 0, 0)", "equivalent_wavevectors": 6, "frequency_cm-1": 30, "speed_km_per_s": 4.5, "lifetime_ps": 16, "percent_of_heat": 2.3}, {"branch": 2, "at": "q = (1/19, 1/19, 0)", "equivalent_wavevectors": 6, "frequency_cm-1": 55, "speed_km_per_s": 4.5, "lifetime_ps": 18, "percent_of_heat": 2.0}, {"branch": 3, "at": "q = (0, 1/19, 1/3)", "equivalent_wavevectors": 6, "frequency_cm-1": 77, "speed_km_per_s": 7.2, "lifetime_ps": 5.5, "percent_of_heat": 1.9}, {"branch": 2, "at": "q = (1/19, 1/19, 1/3)", "equivalent_wavevectors": 12, "frequency_cm-1": 61, "speed_km_per_s": 4.2, "lifetime_ps": 7.0, "percent_of_heat": 1.4}], "heat_capacity_weighted_anharmonic_linewidth_percent_of_frequency": 6.5, "cubic_forces_at_classical_thermal_displacements_percent_of_harmonic": 22, "four_phonon_percent_of_heat_carrying_phonons_scattering": 19, "tunnelling_percent_of_conductivity": 12}, "structure": {"cell": {"a": 3.001, "c": 14.626}, "sites": [["Mg", "3a", 0, 0, 0], ["Zn", "3b", 0, 0, 0.5], ["O", "6c", 0, 0, 0.2523]], "relaxed_in": "r²SCAN", "starting_structure": "a calculated one from the Alexandria database"}, "ground_state": {"method": "r²SCAN", "program": "dft", "energy_above_hull_meV_per_atom": 50, "magnetic_order": "none"}, "notes_on_the_results": {"notes": ["The conductivity would be 24% higher without four-phonon scattering, and 1% lower in the relaxation-time approximation.", "Our own correction for the longest sound waves, which phono3py's mesh samples poorly, gives 9% of the conductivity.", "Tunnelling isn't calculated again for the mean values without four-phonon scattering, with one isotope of each element and in grains, but is held at 0.64 W/(m K).", "By the fitted force constants, the lowest optical mode at Γ is 167 cm⁻¹, moving the atoms mostly perpendicular to c, with 46% of its kinetic energy on Zn, 31% on Mg and 23% on O; and the lowest mode of the waves that double the cell, at q = (0, 0, 3/2), is 103 cm⁻¹, moving the atoms mostly perpendicular to c, with 97% of its kinetic energy on Zn.", "At 600 K its phonons are strongly damped. Heat then also shifts their frequencies, which is left out, and can change the value by a third or more.", "A separate calculation of its harmonic spectrum, by frozen waves, found no imaginary mode at its own wavevectors."]}, "run_times": {"this_property": ["Drawing of randomly displaced supercells: 1 s on 4 vCPUs (Intel Xeon).", "r²SCAN single point, 112 runs: from 5 s (16 atoms, 18 k-points) to 20 s (32 atoms, 24 k-points) on 4 vCPUs (AMD EPYC), summing to 18 min.", "r²SCAN DFPT permittivity and Born charges with their ground state (4 atoms, 256 k-points, further k-points of its own for the field's response): 11 s on 4 vCPUs (AMD EPYC).", "phono3py and FourPhonon, phonon Boltzmann transport with three-phonon scattering and randomly sampled four-phonon processes, after a fit of force constants to given forces (4 atoms, 3,249 three-phonon q-points): 2.2 min on 16 vCPUs (AMD EPYC).", "Together these used 1.8 vCPU-hours."]}}